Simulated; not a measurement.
{"formula": "CrO", "space_group": "Cccm", "property": "lattice thermal conductivity", "of": {"temperature_K": 300}, "method": {"name": "the phonons' Boltzmann equation with three-phonon, four-phonon and isotope scattering but none by spins, and wave-like tunnelling between branches, on forces from r²SCAN+U", "program": "The DFT code, phono3py 4.13 and FourPhonon 1.3, with our own scripts for the force constants", "known_error": "In our test of r²SCAN near 300 K on 44 crystals that are bonded in three dimensions, it lay typically 13% above single crystals' measured values and 50% above polycrystals', and one in ten was off by a factor of 2. None of those was a metal or a magnet, or held hydrogen."}, "notes": ["The conductivity is a mean over directions, for the perfect lattice as it is at 0 K, whether or not that survives to this temperature.", "The force constants were fitted to the forces in 90 randomly displaced supercells, with Born charges found by perturbation theory with PBEsol+U, on the crystal as relaxed in that, with a U of 2.8 eV on Cr.", "The forces are those of the antiferromagnetic state that was calculated, at 0 K. Heat that the spins carry is left out, and so is their scattering of phonons. That scattering would lower the lattice's part, above all where the spins are disordered. In our test at 300 K, MnF₂, MnO and MnTe, and NiO and Fe₂O₃ with a U, came out at 0.7 to 1.4 times their measured conductivities, but Cr₂O₃ at 3.4 times.", "The strongest bonds set the cubic forces' share, which says little of a loosely held atom.", "The carriers' medians are weighted by the heat that each mode carries, and that of the free path needn't be the product of the other two. These medians follow whichever modes still carry the heat, so more scattering can raise them.", "Branches are counted from the lowest at each wavevector.", "The phonons' mesh has 3,718 wavevectors, and a listed mode's share of the heat is that of all its equivalent wavevectors together. The modes nearest Γ also stand for the longer waves that the mesh misses, so their shares, and those of the lowest frequencies, depend on the mesh. The four-phonon rates are sampled at random, so the lifetime and share of a mode that is scattered mostly that way can be far off.", "The grains' walls are taken to scatter every phonon. The values by axis within one grain include tunnelling.", "The heat capacity and the diffusivity too are the vibrations' alone.", "Wavevectors q are in the reciprocal axes of the conventional cell.", "The remaining notes are on the crystal's structure and ground state.", "In our tests on oxides, the gap in r²SCAN with a U missed measured ones by 0.5 eV on average, and was about as often too wide as too narrow.", "r²SCAN+U can choose the wrong magnetic order, or give one to a crystal that really has none."], "caution": "The crystal's structure or ground state is in some doubt; see the notes after the results.", "structure": {"cell": {"a": 4.144, "b": 4.237, "c": 5.355}, "sites": [["Cr", "4e", 0.25, 0.25, 0], ["O", "4a", 0, 0, 0.25]], "relaxed_in": "r²SCAN+U (U = 1 eV on Cr)", "starting_structure": "a calculated one from the Materials Project"}, "values": {"conductivity_W_per_m_K": 50, "conductivity_by_axis_W_per_m_K": {"a": 53, "b": 52, "c": 45}, "isotopically_pure_conductivity_W_per_m_K": 51, "conductivity_in_100_nm_grains_W_per_m_K": 25, "conductivity_by_axis_within_one_100_nm_grain_W_per_m_K": {"a": 26, "b": 27, "c": 21}, "frequency_below_which_heat_is_carried_in_100_nm_grains_cm-1": {"50%": 128, "90%": 260}, "percent_of_heat_by_the_lowest_three_branches_in_100_nm_grains": 67, "lattice_thermal_diffusivity_mm2_per_s": 18, "isochoric_heat_capacity_MJ_per_m3_K": 2.71, "heat_carriers": {"median_free_path_nm": 98, "median_speed_km_per_s": 3.9, "median_lifetime_ps": 24, "percent_of_heat_capacity_that_carries_half_the_heat": 2.7}, "frequency_below_which_heat_is_carried_cm-1": {"50%": 92, "90%": 212}, "percent_of_heat_by_frequency_cm-1": {"0 to 50": 18, "50 to 100": 38, "100 to 150": 17, "150 to 200": 14, "200 to 250": 7, "250 to 300": 2, "over 300": 4}, "percent_of_heat_by_branch": {"1": 29, "2": 24, "3": 27, "4": 8, "5": 8, "6": 2, "7 to 12": 2}, "modes_that_carry_the_most_heat": [{"branch": 3, "at": "q = (1/13, 0, 0)", "equivalent_wavevectors": 2, "frequency_cm-1": 35, "speed_km_per_s": 5.6, "lifetime_ps": 380, "percent_of_heat": 2.2}, {"branch": 3, "at": "q = (1/13, 0, 1/11)", "equivalent_wavevectors": 4, "frequency_cm-1": 57, "speed_km_per_s": 7.7, "lifetime_ps": 92, "percent_of_heat": 1.6}, {"branch": 3, "at": "q = (1/13, 1/13, 1/11)", "equivalent_wavevectors": 8, "frequency_cm-1": 70, "speed_km_per_s": 6.7, "lifetime_ps": 67, "percent_of_heat": 1.6}, {"branch": 3, "at": "q = (0, 1/13, 1/11)", "equivalent_wavevectors": 4, "frequency_cm-1": 58, "speed_km_per_s": 7.8, "lifetime_ps": 89, "percent_of_heat": 1.6}, {"branch": 3, "at": "q = (1/13, 1/13, 0)", "equivalent_wavevectors": 4, "frequency_cm-1": 59, "speed_km_per_s": 6.4, "lifetime_ps": 120, "percent_of_heat": 1.6}, {"branch": 3, "at": "q = (0, 0, 1/11)", "equivalent_wavevectors": 2, "frequency_cm-1": 50, "speed_km_per_s": 8.7, "lifetime_ps": 120, "percent_of_heat": 1.5}, {"branch": 3, "at": "q = (0, 1/13, 0)", "equivalent_wavevectors": 2, "frequency_cm-1": 35, "speed_km_per_s": 5.7, "lifetime_ps": 220, "percent_of_heat": 1.3}, {"branch": 2, "at": "q = (1/13, 1/13, 1/11)", "equivalent_wavevectors": 8, "frequency_cm-1": 41, "speed_km_per_s": 4.3, "lifetime_ps": 110, "percent_of_heat": 1.1}], "heat_capacity_weighted_anharmonic_linewidth_percent_of_frequency": 0.76, "cubic_forces_at_classical_thermal_displacements_percent_of_harmonic": 17, "four_phonon_percent_of_heat_carrying_phonons_scattering": 15, "tunnelling_percent_of_conductivity": 0}, "ground_state": {"method": "r²SCAN+U", "program": "dft", "energy_above_hull_meV_per_atom": 79, "magnetic_order": "antiferromagnetic"}, "notes_on_the_results": {"notes": ["The conductivity would be 25% higher without four-phonon scattering, and 1% lower in the relaxation-time approximation.", "Our own correction for the longest sound waves, which phono3py's mesh samples poorly, gives 7% of the conductivity.", "By the fitted force constants, the lowest optical mode at Γ is 170 cm⁻¹, moving the atoms mostly along a, with 92% of its kinetic energy on Cr; and the lowest mode of the waves that double the cell, at q = (0, 0, 1/2), is 58 cm⁻¹, with 64% of its kinetic energy on Cr and 36% on O. A mode can be low because its atoms are heavy, so these shares needn't show which atom is held most loosely.", "A separate calculation of its harmonic spectrum, by frozen waves, found no imaginary mode at its own wavevectors.", "The remaining notes are on the crystal's structure and ground state.", "The crystal's relaxation began in space group C2/c with 4 atoms in the primitive cell, and ended within 0.03 Å of the higher symmetry of space group Cccm.", "The lowest calculated mixture of competing phases rests on the fitted energy of Cr, with which that metal's compounds are usually off by 0.1 eV for each of its atoms, and seldom by over 0.3. Alloys and other metal-rich compounds of Cr are left out in r²SCAN+U, and one of them might lower the mixture.", "In rougher runs, whose k-points may differ, another magnetic order lies only 0.2 meV per Cr above the one that is given, and has a gap in r²SCAN+U that is about 0.5 eV wider."]}, "run_times": {"this_property": ["Drawing of randomly displaced supercells: 1 s on 4 vCPUs (Intel Xeon).", "r²SCAN+U single point, 82 runs (spin-polarised): from 10 s (32 atoms, 18 k-points) to 79 s (40 atoms, 60 k-points) on 16 vCPUs, summing to 28 min.", "r²SCAN+U single point, 12 runs (24 atoms, 18 k-points, spin-polarised): 23 to 31 s each on 4 vCPUs (AMD EPYC), summing to 5.5 min.", "PBEsol+U single point, 4 runs (8 atoms, spin-polarised): from 5 s (60 k-points, light settings) to 7 s (96 k-points) on 4 vCPUs (AMD EPYC), summing to 24 s.", "PBEsol+U search for the lowest filling of the orbitals, 2 runs (8 atoms, 36 k-points, spin-polarised, light settings): 3 to 6 s each on 4 vCPUs (AMD EPYC).", "PBEsol+U relaxation (8 atoms, 96 k-points, spin-polarised, 5 steps): 13 s on 4 vCPUs (AMD EPYC).", "PBEsol+U relaxation (8 atoms, 420 k-points, spin-polarised, 3 steps): 15 s on 16 vCPUs (AMD EPYC).", "PBEsol+U single point with band energies (8 atoms, 420 k-points, bands at 200 k-points, spin-polarised): 6 s on 16 vCPUs (AMD EPYC).", "PBEsol+U single point with band energies, 2 runs (8 atoms, 420 k-points, spin-polarised): 13 s (bands at 28 k-points) and 13 s (bands at 10 k-points) on 4 vCPUs (AMD EPYC).", "PBEsol+U DFPT permittivity and Born charges with their ground state (8 atoms, 150 k-points, 600-point k-mesh for the field's response in a reduced basis, 960-point k-mesh for the sum of the electric susceptibility, spin-polarised): 1.9 min on 16 vCPUs (AMD EPYC).", "phono3py and FourPhonon, phonon Boltzmann transport with three-phonon scattering and randomly sampled four-phonon processes, after a fit of force constants to given forces (4 atoms, 3,718 three-phonon q-points): 4.6 min on 16 vCPUs (AMD EPYC).", "Together these used 9.8 vCPU-hours."]}}